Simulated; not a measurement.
{"formula": "Ba2MnV2O8(OH)", "space_group": "P2_1/m", "property": "orbital make-up of the electronic states", "method": {"name": "r²SCAN+U (U = 1.7 eV on Mn and 1 eV on V), with Löwdin's projections of the states", "program": "our DFT code", "known_error": "In our tests on eleven compounds of Cr to Ni, VASP's U, which acts on other orbitals than our DFT code's, gave the d states 1 to 9 points more of the valence edge, in one made the lowest empty state another band's, and moved the d states' centre up by up to 0.4 eV and the anion's p down by up to 0.6 in the five where those were compared, while another choice of orbitals often changes a share by 10 to 60% of itself."}, "notes": ["Our DFT code projects the states on free atoms' orbitals, made orthogonal by Löwdin's method, and our own script averages over energy, so counts and shares are approximate.", "A shell's centre is the mean energy of the middle 80% of its filled states, over all its element's atoms, and its marks are the means around their 10% and 90% points. Its count includes its share of the bonds, so a formally empty shell has one too.", "What a shell has below the lowest energy that is counted, as in the 2s bands of N, O and F, is left out, so its count can be short.", "Energies are from the valence-band top, and states are counted down to −12 eV, or −17 for Ba 5p. A shell may have gaps between its marks, so its centre is a mean and needn't be a level. Weight in a distant band can pull a mark far out, and the centre too.", "The U lowers the filled states of the shell that it acts on and raises the empty ones, so these figures depend on its size.", "The shares of the highest filled and the lowest empty state are means over any states that are degenerate with them. Those within 0.3 eV can differ, since a flatter band nearby can outweigh that state.", "The rest of the states lies in shells that aren't named, such as most elements' outer s, or in no orbital, as between the atoms. Most metals' empty p shells aren't projected on, so their neighbours' counts and shares take in part of that weight.", "The empty d shell of Ba is projected on for the shares, and not for the counts.", "The d shell of Ba is wide enough to take in part of the neighbours' states, so its weight in the filled states can be too high.", "These states are calculated without spin–orbit coupling, which would split Ba 5p.", "The remaining notes are on the crystal's structure and ground state.", "In our tests on oxides, the gap in r²SCAN with a U missed measured ones by 0.5 eV on average, and was about as often too wide as too narrow.", "r²SCAN+U can choose the wrong magnetic order, or give one to a crystal that really has none."], "caution": "The crystal's structure or ground state is in some doubt; see the notes after the results.", "values": {"filled_shells": {"Ba 5p": {"electrons_per_atom": 5.9, "centre_eV": -10.88, "lower_mark_eV": -11.0, "upper_mark_eV": -9.9}, "Mn 3d": {"electrons_per_atom": 4.9, "centre_eV": -3.98, "lower_mark_eV": -5.9, "upper_mark_eV": -1.3}, "V 3d": {"electrons_per_atom": 3.0, "centre_eV": -3.74, "lower_mark_eV": -4.8, "upper_mark_eV": -2.8}, "O 2p": {"electrons_per_atom": 5.0, "centre_eV": -2.96, "lower_mark_eV": -5.2, "upper_mark_eV": -1.4}, "H 1s": {"electrons_per_atom": 0.3, "centre_eV": -7.09, "lower_mark_eV": -7.9, "upper_mark_eV": -4.2}}, "shares_within_0.3_eV_of_the_valence_band_top_percent": {"O 2p": 57, "Mn 3d": 35, "V 3d": 4, "Ba 5d": 1, "the rest": 3}, "shares_within_0.3_eV_of_the_conduction_band_bottom_percent": {"Mn 3d": 51, "O 2p": 26, "V 3d": 14, "Ba 5d": 1, "the rest": 8}, "shares_of_the_highest_filled_state_percent": {"O 2p": 60, "Mn 3d": 33, "V 3d": 4, "the rest": 2}, "shares_of_the_lowest_empty_state_percent": {"Mn 3d": 51, "O 2p": 24, "V 3d": 15, "Ba 5d": 1, "the rest": 8}, "other_spins_edge_below_the_valence_band_top_eV": 1.03, "other_spins_edge_above_the_conduction_band_bottom_eV": 1.52, "top_and_bottom_have_opposite_spins": false}, "structure": {"cell": {"a": 7.884, "b": 6.213, "c": 9.057, "beta": 112.2}, "sites": [["Ba", "2e", 0.2661, 0.25, 0.7584], ["Ba", "2e", 0.6764, 0.25, 0.5895], ["Mn", "2a", 0, 0, 0], ["V", "2e", 0.0489, 0.25, 0.3311], ["V", "2e", 0.4487, 0.25, 0.1736], ["O", "2e", 0.2142, 0.25, 0.0504], ["O", "2e", 0.2686, 0.25, 0.4528], ["O", "2e", 0.5699, 0.25, 0.054], ["O", "2e", 0.8368, 0.25, 0.9389], ["O", "2e", 0.9273, 0.25, 0.4469], ["O", "4f", 0.0059, 0.0132, 0.2145], ["O", "4f", 0.4947, 0.5307, 0.7048], ["H", "2e", 0.7422, 0.25, 0.9877]], "relaxed_in": "r²SCAN+U (U = 1.7 eV on Mn and 1 eV on V)", "starting_structure": "a measured one from the Crystallography Open Database"}, "ground_state": {"method": "r²SCAN+U", "program": "our DFT code", "energy_above_hull_meV_per_atom": 0, "magnetic_order": "ferromagnetic", "kind_of_order_is_decided_in_this_method": false}, "notes_on_the_results": {"notes": ["The highest energy at which Ba 5p holds most of the states is −10.68 eV, and the next band begins 2.65 eV above that.", "The remaining notes are on the crystal's structure and ground state.", "The magnetic order is undecided, since the lowest states are too close to rank with confidence.", "The electrons with a U may settle in several states, and this is the lowest that a search found in this cell."]}, "run_times": {"this_property": ["Our DFT code, r²SCAN+U single point with density of states, 2 runs (30 atoms, 80 k-points, 504-point k-mesh for the density of states, spin-polarised): 2.5 to 2.7 min each on 16 vCPUs (AMD EPYC).", "Of these, the runs added for the analysis of the shells (methods run: r²SCAN+U) used 40 vCPU-minutes.", "Of these, the runs added for the analysis of the band edges (methods run: r²SCAN+U) used 43 vCPU-minutes.", "A calculation may also rest on runs that weren't added for it."]}}